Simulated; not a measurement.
{"formula": "Sr3WO6", "space_group": "P2_1/c", "property": "refractive index and optical absorption", "method": {"name": "r²SCAN by independent particles, moved to HSE06's gap, without excitons, local fields, phonons or spin–orbit coupling", "program": "dft", "known_error": "In our tests on 54 crystals with direct gaps over 1.2 eV, it missed the refractive index measured below the gap by 3% on average, while Abbe numbers were about a quarter too high, and absorption near the edge was often only half the measured."}, "notes": ["If p, d or f levels of W form a band edge, spin–orbit coupling mixes them, which can brighten a weak or forbidden transition, though not one that parity forbids, and can shrink the spread between polarisations.", "The onsets share the error of HSE06's gap. In our tests on 35 oxides of early transition metals to which it gave over 4 eV, HSE06's gap was always wider than the measured one, mostly an edge of absorption, by 1.0 eV on average.", "The remaining notes are on the crystal's structure and ground state.", "In a wide-gap oxide of Ti, V, Nb, Ta, Mo or W, the gap in r²SCAN is typically 0 to 15% below the measured edge of absorption, by our tests."], "values": {"refractive_index_at_long_wavelengths": 1.98, "electronic_permittivity": 3.93, "refractive_index_at_589_nm": 2.03, "refractive_index_at_589_nm_by_polarisation": {"at 12° from c": 2.02, "at 23° from a": 2.04, "along b": 2.04}, "birefringence_at_long_wavelengths": 0.019, "birefringence_at_589_nm": 0.021, "abbe_number": 28, "onset_of_direct_absorption_at_1_per_μm_eV": 4.92, "onset_above_band_gap_eV": 0.37, "onset_of_direct_absorption_at_10_per_μm_eV": 5.14, "direct_absorption_at_589_nm_per_μm": 0, "efficiency_of_an_ideal_solar_cell_0.5_μm_thick_by_direct_absorption_percent": 0.0}, "structure": {"cell": {"a": 5.821, "b": 6.07, "c": 10.18, "beta": 124.89}, "sites": [["Sr", "2a", 0, 0, 0], ["Sr", "4e", 0.2314, 0.0519, 0.7454], ["W", "2d", 0.5, 0, 0.5], ["O", "4e", 0.1858, 0.1731, 0.4552], ["O", "4e", 0.2697, 0.7371, 0.4355], ["O", "4e", 0.385, 0.0467, 0.2828]], "relaxed_in": "r²SCAN", "starting_structure": "a calculated one from the Materials Project"}, "ground_state": {"method": "r²SCAN", "program": "dft", "energy_above_hull_meV_per_atom": 6, "magnetic_order": "none"}, "notes_on_the_results": {"notes": ["Every transition is moved up by 1.06 eV, which makes the least direct gap 4.75 eV, as in HSE06. The band gap in HSE06 is 4.55 eV, and without phonons nothing is absorbed between the two.", "The transition across r²SCAN's least direct gap, at Γ, is forbidden or nearly so: its Kane energy 2|p|²/m is under 0.01 eV. The first transition at that point whose mean Kane energy is 1 eV or more lies 0.64 eV higher.", "Some polarisation reaches 1 per μm at 4.89 eV, and at 5.01 eV all of them do, a spread of 0.12 eV. The first polarisation lies along b and the last nearly perpendicular to the ab plane, 90° apart.", "Up to 12 eV, the mean ε₂, smoothed, has peaks of 7.3 at 6.0 eV, 2.1 at 7.3 eV and 4.2 at 9.9 eV.", "The remaining notes are on the crystal's structure and ground state.", "The crystal lies 6 meV per atom above another structure of this formula, one from the Materials Project in space group P1."]}, "run_times": {"this_property": ["HSE06 single point with band energies (20 atoms, 24 k-points, bands at 5 k-points): 28 s on 16 vCPUs (AMD EPYC).", "r²SCAN single point with independent-particle optics, 2 runs (20 atoms, 60 k-points): 27 s (1 k-point for the optics, 76 empty bands) and 7.0 min (103 empty bands) on 4 vCPUs (AMD EPYC).", "Together these used 37 vCPU-minutes."]}}